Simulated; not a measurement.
{"formula": "Ti3SiC2", "space_group": "P6_3/mmc", "property": "relaxed structure and ground state", "method": {"name": "AM05", "program": "VASP 6.6.1", "in_general": "The crystal is relaxed with density functional theory in VASP, a plane-wave PAW code, using AM05, a GGA functional, with spin. DFT starts from a learned potential's guess (PET-MAD or PET-OMat) where that lies near the starting structure, and from the starting structure too where the guess goes far. A few collinear magnetic orders are tried wherever a moment survives, and the relaxation keeps the starting symmetry unless such an order lowers it. All this is at 0 K, for perfectly ordered crystals, without zero-point energy, spin–orbit coupling, a Hubbard U or long-range dispersion forces. VASP gives the energies, forces and stresses, and our own optimiser moves the atoms and the cell, with the stress corrected for the finite cutoff."}, "structure": {"cell": {"a": 3.036, "c": 17.575}, "sites": [["Ti", "2a", 0, 0, 0], ["Ti", "4f", "1/3", "2/3", 0.1348], ["Si", "2b", 0, 0, 0.25], ["C", "4f", "1/3", "2/3", 0.5721]], "relaxed_in": "AM05", "starting_structure": "a measured one from the Crystallography Open Database", "before_relaxation": {"space_group": "P6_3/mmc", "cell": {"a": 3.058, "c": 17.623}, "sites": [["Ti", "2a", 0, 0, 0], ["Ti", "4f", "1/3", "2/3", 0.1355], ["Si", "2b", 0, 0, 0.25], ["C", "4f", "1/3", "2/3", 0.5722]]}}, "values": {"volume_Å3_per_atom": 11.69, "density_g_per_cm3": 4.63, "band_gap_eV": 0.0, "magnetic_order": "none"}, "measured": ["Measured at an unlisted temperature: a = 3.058 Å and c = 17.623 Å (Kisi et al., Journal of Physics and Chemistry of Solids, 1998; COD 9009647). The relaxed volume is 1.7% smaller. In the measured cell, the relaxed fractional coordinates put every atom within 0.02 Å of its measured place."], "notes_on_the_results": {"notes": ["Relaxed Ti₃SiC₂: space group P6_3/mmc, 12 atoms in the primitive cell, 11.69 Å³ per atom, 4.63 g/cm³", "Neighbours: Ti1 has 6 C at 2.16 Å and 12 Ti (6 at 2.95 and 6 at 3.04 Å) [TiC₆ octahedron]. Ti2 has 3 C at 2.07 Å, 3 Si at 2.68 Å and 9 Ti (3 at 2.95 and 6 at 3.04 Å). Si has 6 Ti at 2.68 Å. C has 6 Ti (3 at 2.07 and 3 at 2.16 Å) [CTi₆ octahedron, angles 88 to 94°]. The shortest Si–Si distance is 3.04 Å.", "Elemental C couldn't be calculated in AM05, so there is no formation energy.", "Magnetism: no moments. No lower state came from starting with parallel spins.", "Band gap (AM05): none, so it is a metal. The density of states at the Fermi level, averaged over about 0.1 eV, is 0.31 per eV per atom."]}, "run_times": {"this_calculation": ["VASP, AM05 single point, 4 runs (12 atoms): from 30 s (36 k-points, spin-polarised, light settings) to 1.9 min (242 k-points, spin-polarised, light settings) on 16 vCPUs, summing to 4.5 min.", "The learned potential PET-OMat, finite-difference Hessian to precondition DFT's relaxation, 2 runs (12 atoms): 13 to 15 s each on 4 vCPUs (Intel Xeon).", "VASP, AM05 relaxation, 2 runs (12 atoms): 2.5 min (507 k-points, 3 steps) and 2.5 min (200 k-points, 4 steps) on 16 vCPUs (Intel Xeon).", "VASP, AM05 single point with band energies (12 atoms, 507 k-points, bands at 90 k-points): 3.0 min on 16 vCPUs (AMD EPYC).", "Together these used 3.4 vCPU-hours."]}}